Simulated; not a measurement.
{"formula": "Y2Pd5Pt5", "space_group": "Pmmm", "property": "optical response and colour of a metal", "method": {"name": "r²SCAN", "program": "dft", "known_error": "In our tests on 21 metals, its reflectance near 633 nm missed the measured one by 4 percentage points in the median, but by 19 to 28 in copper, TiN and AuAl₂, and in an earlier test by 38 in VN."}, "notes": ["The spectrum is that of independent particles, without local fields or spin–orbit coupling. The free electrons' damping isn't calculated, but taken as 0.1 eV. The transitions between bands are smeared by 0.1 eV, and their lifetimes, which would smooth peaks and dips, are left out.", "A reflectance is a flat surface's at normal incidence, and the colour is that of its mirror reflection in daylight. They and ε are means over polarisations. The film is free-standing and has that mean ε, and the sunlight is AM1.5G. The sphere is far smaller than the wavelength, and a value for a range is a mean over photon energy.", "The lowest plasmon is taken as the first energy at which ε₁ rises through zero with an ε₂ under 2, or under 5 if that zero is sharp. The strongest peak of energy loss can lie far higher. Over 8 eV ε₁ often grazes zero, so the plasmon can be many eV wide, and another zero could have counted. Its energy hasn't been tested against measurement."], "structure": {"cell": {"a": 4.459, "b": 5.274, "c": 9.108}, "sites": [["Y", "1a", 0, 0, 0], ["Y", "1g", 0, 0.5, 0.5], ["Pd", "1d", 0.5, 0, 0.5], ["Pd", "2q", 0, 0, 0.3316], ["Pd", "2r", 0, 0.5, 0.1667], ["Pt", "1f", 0.5, 0.5, 0], ["Pt", "4v", 0.5, 0.2491, 0.2496]], "relaxed_in": "r²SCAN", "starting_structure": "a calculated one from the Alexandria database"}, "values": {"unscreened_plasma_energy_of_free_electrons_eV": 4.71, "least_unscreened_plasma_energy_over_polarisations_eV": 3.95, "polarisation_of_plasmon_and_onset": "along a", "lowest_plasmon_eV": 8.42, "interband_onset_eV": null, "reflectance_percent": {"450 nm": 58, "550 nm": 62, "633 nm": 65, "650 nm": 66}, "permittivity_at_633_nm": {"ε1": -9.9, "ε2": 20}, "interband_ε2": {"0.5 eV": 71, "0.75 eV": 39, "1 eV": 42, "1.25 eV": 38, "1.5 eV": 33, "2 eV": 19, "3 eV": 12, "5 eV": 6.2}, "plasmonic_quality_−ε1/ε2_at_633_nm": 0.49, "colour_CIELAB": {"L*": 83, "a*": 0, "b*": 3, "C*": 3}, "sunlight_absorbed_by_an_opaque_piece_percent": 33, "daylight_through_a_10_nm_film_percent": 22, "width_of_hyperbolic_range_eV": 0.0, "absorption_of_a_small_sphere_in_water_um2_per_um3": {"400 to 700 nm": 16, "700 to 1350 nm": 4.0}, "mean_interband_ε2_from_800_to_2500_nm": 41}, "ground_state": {"method": "r²SCAN", "program": "dft", "energy_above_hull_meV_per_atom": 40, "magnetic_order": "none"}, "notes_on_the_results": {"notes": ["The free electrons' plasma energy is 4.71 eV (5.4 along a, 4.7 along b and 3.9 along c). The plasmon is given for light polarised along a, where the crystal conducts best. That polarisation's ε₁ first rises through zero at 0.91 eV, but with an ε₂ of 33 that is too damped to count as a plasmon. The lowest zero that is sharp, or has little loss, is the plasmon at 8.42 eV.", "For light polarised along a, the ε₂ of the transitions between bands is already over 1 at 0.3 eV, the lowest energy that is looked at, so no onset is given. A clear window, in which it stays under 1 just above the plasmon, is looked for only where the plasmon lies under 5 eV.", "At 633 nm, by axis, ε is −18 + 18i along a, −8.0 + 20i along b and −3.7 + 22i along c. Depending on the polarisation, it reflects 74% along a, 63% along b and 58% along c, a contrast of 16 points.", "The absorption of a small sphere of it in water has no strong, clear peak between 0.5 and 5 eV, but rises to 91 μm² per μm³ by 5 eV. The sphere's plasmon needs ε₁ near −3.5 and a small ε₂.", "From 0.92 eV to 1.23 eV, ε₁ is negative for one polarisation and positive for another, and that is the widest of several such stretches. But to count as hyperbolic it has to be larger in size than ε₂ in both, and no such range is 0.05 eV wide. Within that stretch it comes nearest at 1.08 eV, where ε is 9.1 + 47i along a, −28 + 37i along b and −18 + 39i along c."]}, "run_times": {"this_property": ["r²SCAN single point with independent-particle optics (12 atoms, 280 k-points, 140-point k-mesh for the optics, 226 bands, k·p interpolation between the k-points): 7.2 min on 4 vCPUs (Intel Xeon)."]}}